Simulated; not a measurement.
{"formula": "BaAcAg4", "space_group": "P6/mmm", "property": "electric field gradients and quadrupole couplings", "method": {"name": "r²SCAN", "program": "dft", "known_error": "In our tests on 74 crystals, 83 quadrupole couplings of various elements lay typically 10% from the measured ones, and within 25% four times in five, though small ones can be far off."}, "notes": ["The gradients are for atoms at rest. Vzz is the tensor's principal value of largest size. A coupling is the size of eQVzz/h, for the isotope's tabulated quadrupole moment Q (Stone, IAEA, INDC(NDS)-0833, 2021).", "We haven't compared a gradient at Ac with measurement, so the known error doesn't cover it.", "The values leave out spin–orbit coupling."], "caution": "Some of these results are doubtful; see the notes after them.", "values": {"sites": {"Ba": {"Vzz_1e21_V_per_m2": -1.98, "asymmetry": 0.0, "Vzz_axis": "along c", "isotope": "137Ba", "quadrupole_coupling_size_MHz": 11.3, "highest_NQR_line_MHz": 5.65}, "Ac": {"Vzz_1e21_V_per_m2": 12.5, "asymmetry": 0.0}, "Ag": {"Vzz_1e21_V_per_m2": 8.14, "asymmetry": 0.0}}}, "structure": {"cell": {"a": 4.844, "c": 8.441}, "sites": [["Ba", "1a", 0, 0, 0], ["Ac", "1b", 0, 0, 0.5], ["Ag", "4h", "1/3", "2/3", 0.2732]], "relaxed_in": "r²SCAN", "starting_structure": "a guess, made by putting other elements into another crystal's structure, and relaxing or resizing it with learned potentials"}, "ground_state": {"method": "r²SCAN", "program": "dft", "energy_above_hull_meV_per_atom": 2, "magnetic_order": "none"}, "notes_on_the_results": {"notes": ["At Ac and Ag, a coarser mesh of k-points may change the gradient by up to a quarter, or by 0.04 × 10²¹ V/m² where it is small."]}, "run_times": {"this_property": ["r²SCAN single point with electric field gradients (6 atoms, 2,890 k-points): 24 s on 16 vCPUs (Intel Xeon).", "r²SCAN single point with electric field gradients (6 atoms, 1,352 k-points): 39 s on 4 vCPUs (Intel Xeon).", "Together these used 9.0 vCPU-minutes."]}}